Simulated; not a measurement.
{"formula": "PbTe", "space_group": "Fm-3m", "property": "point defect", "of": {"defect": "interstitial Pb"}, "method": {"name": "HSE06 supercell at one k-point, with the atoms held where r²SCAN+rVV10 left them after a search in PBEsol, and corrected for its size", "program": "VASP 6.6.1, with our DFT code for the band gap and the permittivities, our DFT code for the step to the valence-band top, and pydefect 0.10.1 for the correction", "known_error": "This sort of defect wasn't checked systematically, but donors' levels deeper than 0.1 eV were 0.3 eV from measured ones on average, and anion vacancies' 0.5 eV. Any check of this hybrid's levels against measurement, here or in the notes, used r²SCAN's step from the supercell's highest filled level to the valence-band top. None was repeated with the hybrid's own step, which is used here. That step is calculated in our DFT code, and is taken to be the same in VASP."}, "notes": ["Charges from +4 to 0 were calculated, in a supercell of 54 atoms whose images lie 13.8 Å apart. There, at one mean-value k-point, away from Γ, VASP relaxed nine defect structures with PBEsol, and then, with r²SCAN+rVV10, the best at each charge that the defect held. A relaxation stops, often at its first step in the second functional, once it is predicted to gain under 4 meV more in the first or 8 meV in the second, and that gain is counted. One that runs out of steps may have up to 50 meV left. The size correction (after Kumagai and Oba) uses a static permittivity of over 200.", "Only the nearest neighbours are listed, so longer bonds may be left out.", "The remaining notes are on the crystal's structure and ground state.", "The ground state's two gaps alone don't show whether spin–orbit coupling has inverted the bands.", "Without spin–orbit coupling, the gap in r²SCAN+rVV10 of a compound of Pb, Bi or Po can be far wider than the real one, as it is in PbTe and Bi₂Te₃.", "With spin–orbit coupling a gap in r²SCAN+rVV10 is usually too narrow, unless the bands are inverted, so it needn't be nearer the real one than the gap without."], "caution": "Some of these results are doubtful; see the notes after them.", "structure": {"cell": {"a": 6.491}, "sites": [["Pb", "4a", 0, 0, 0], ["Te", "4b", 0.5, 0.5, 0.5]], "relaxed_in": "r²SCAN+rVV10", "starting_structure": "a calculated one from the Materials Project"}, "values": {"host_band_gap_eV": 1.15, "stable_charges": [2, 0], "further_charges_may_be_stable": true, "transition_levels": [{"charges": "+2/0", "above_valence_band_eV": 0.98, "below_conduction_band_eV": 0.17}]}, "ground_state": {"method": "r²SCAN+rVV10", "program": "our DFT code", "energy_above_hull_meV_per_atom": 0, "magnetic_order": "none"}, "notes_on_the_results": {"notes": ["VASP then ran HSE06 on five of the defect's structures and on the perfect cell, with the atoms held. Those are the states that were stable in r²SCAN or might become so, and the hybrid hasn't tested any other charge. The valence-band top is the perfect cell's highest level, moved by HSE06's own step from its k-point to the true top, and the gap of 1.1 eV is HSE06's by our DFT code. These values leave out spin–orbit coupling, which narrows the ground state's gap by 0.93 eV. The step from the perfect cell's highest filled level to the valence-band top is 0.33 eV, by two HSE06 runs in our DFT code on r²SCAN+rVV10's structures: the perfect supercell at its one k-point, and the crystal's own cell on a k-mesh. Having only one k-point shifts that level, usually downwards through the exact exchange, and counting the step from it cancels that error.", "As the Fermi level rises through the gap, the defect's charge goes from +2 to 0. (+2/0) lies 0.98 eV above the valence-band top and 0.17 eV below the conduction-band bottom. It takes more than one electron at once, but there the charge +1 lies 0.08 eV higher, so near that a negative U isn't shown. No negative state was found to be stable in the gap.", "Counting from the valence-band top, the study from r²SCAN+rVV10's energies, in the same gap, has (+2/0) at 0.99 eV.", "At a charge of +2, it has 4 Te at 3.05 to 3.11 Å and 4 Pb at 3.23 to 3.28 Å. At a charge of 0, it has 3 Te at 2.99 to 3.08 Å and 4 Pb at 3.00 to 3.44 Å, and one Pb atom has moved 1.2 Å away from it.", "No run was made at a negative charge, since the search stops where PBEsol shows no level of the defect's own for more electrons, so such a state isn't ruled out. Not every starting structure settled in the search for a distortion that traps an electron at a charge of +4, so a lower state at a charge of +3 may have been missed.", "The remaining notes are on the crystal's structure and ground state.", "The crystal's relaxation moved far from the starting structure.", "The crystal's relaxation began in space group Pnma with 8 atoms in the primitive cell, and ended within 0.03 Å of the higher symmetry of space group Fm-3m."]}, "run_times": {"this_property": ["Our DFT code, r²SCAN single point, 2 runs (2 atoms): 3 s (8×8×8 k-mesh) and 6 s (5×5×5 k-mesh) on 4 vCPUs (Intel Xeon).", "Our DFT code, r²SCAN single point with band energies, 3 runs (2 atoms): from 3 s (5×5×5 k-mesh, bands at 47 k-points) to 6 s (5×5×5 k-mesh, bands at 13 k-points) on 4 vCPUs, summing to 13 s.", "Our DFT code, HSE06 single point with band energies (2 atoms, 6×6×6 k-mesh, bands at 1 k-point): 8 s on 16 vCPUs (AMD EPYC).", "Our DFT code, r²SCAN DFPT Γ-point phonons, permittivity and Born charges with their ground state (2 atoms, 7×7×7 k-mesh, 11×11×11 k-mesh for the density and further k-points of its own for the field's response): 46 s on 4 vCPUs (AMD EPYC).", "Our DFT code, r²SCAN DFPT Γ-point phonons with their ground state (2 atoms, 11×11×11 k-mesh): 12 s on 4 vCPUs (AMD EPYC).", "pydefect, finite-size charge corrections, 16 runs: 2 to 3 s each on 4 vCPUs (AMD EPYC), summing to 42 s.", "Our DFT code, HSE06 single point of the perfect supercell for the step to the valence-band top (54 atoms, 1 k-point): 17 s on 16 vCPUs (Intel Xeon).", "Our DFT code, HSE06 single point with band edges for the step to the valence-band top (2 atoms, 392 k-points): 5 s on 16 vCPUs (Intel Xeon).", "Its runs, timed or not, include those on the perfect crystal, and the semilocal search for the defect's structures."]}}